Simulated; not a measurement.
{"formula": "Ba2Ag2Te3", "space_group": "C2/m", "property": "orbital make-up of the electronic states", "method": {"name": "r²SCAN+rVV10, with Löwdin's projections of the states", "program": "our DFT code", "known_error": "In our tests on 61 crystals, our DFT code and VASP agreed within 0.05 eV on a centre and 1 point on a share nine times in ten, but another choice of orbitals often changes a share by 10 to 60% of itself, and typically moves a centre by 0.1 eV, or by 0.3 for an early metal's d and 0.7 for a metal's p."}, "notes": ["Our DFT code projects the states on free atoms' orbitals, made orthogonal by Löwdin's method, and our own script averages over energy, so counts and shares are approximate.", "A shell's centre is the mean energy of the middle 80% of its filled states, over all its element's atoms, and its marks are the means around their 10% and 90% points. Its count includes its share of the bonds, so a formally empty shell has one too.", "Energies are from the valence-band top, and states are counted down to −12 eV, or −17 for Ba 5p, Te 5s and Te 5p. A shell may have gaps between its marks, so its centre is a mean and needn't be a level. Weight in a distant band can pull a mark far out, and the centre too.", "The shares of the highest filled and the lowest empty state are means over any states that are degenerate with them. Those within 0.3 eV can differ, since a flatter band nearby can outweigh that state.", "The rest of the states lies in shells that aren't named, such as most elements' outer s, or in no orbital, as between the atoms. Most metals' empty p shells aren't projected on, so their neighbours' counts and shares take in part of that weight.", "The empty d shell of Ba is projected on for the shares, and not for the counts.", "The d shell of Ba is wide enough to take in part of the neighbours' states, so its weight in the filled states can be too high.", "These states are calculated without spin–orbit coupling, which would split Ba 5p and Te 5p.", "The remaining notes are on the crystal's structure and ground state.", "r²SCAN+rVV10 puts Cu's and Ag's filled d levels too high, so such a compound's gap is typically 0.6 to 1.1 eV too narrow, and can close.", "With spin–orbit coupling a gap in r²SCAN+rVV10 is usually too narrow, so it needn't be nearer the real one than the gap without."], "values": {"filled_shells": {"Ag 4d": {"electrons_per_atom": 9.9, "centre_eV": -3.96, "lower_mark_eV": -4.6, "upper_mark_eV": -2.5}, "Ba 5p": {"electrons_per_atom": 6.0, "centre_eV": -13.33, "lower_mark_eV": -13.6, "upper_mark_eV": -12.6}, "Te 5s": {"electrons_per_atom": 1.8, "centre_eV": -10.53, "lower_mark_eV": -11.5, "upper_mark_eV": -9.0}, "Te 5p": {"electrons_per_atom": 5.2, "centre_eV": -2.04, "lower_mark_eV": -4.3, "upper_mark_eV": -0.7}}, "shares_within_0.3_eV_of_the_valence_band_top_percent": {"Te 5p": 76, "Ag 4d": 15, "Ba 5d": 6, "the rest": 3}, "shares_within_0.3_eV_of_the_conduction_band_bottom_percent": {"Ba 5d": 78, "Te 5p": 6, "Te 5s": 2, "Ag 4d": 2, "the rest": 13}, "shares_of_the_highest_filled_state_percent": {"Te 5p": 79, "Ag 4d": 16, "Ba 5d": 3, "the rest": 2}, "shares_of_the_lowest_empty_state_percent": {"Ba 5d": 76, "Te 5p": 3, "Te 5s": 2, "Ag 4d": 2, "the rest": 17}}, "structure": {"cell": {"a": 17.204, "b": 4.632, "c": 13.593, "beta": 121.32}, "sites": [["Ag", "4i", 0.0344, 0, 0.3298], ["Ag", "4i", 0.4115, 0, 0.3265], ["Ba", "4i", 0.2612, 0, 0.6545], ["Ba", "4i", 0.4036, 0, 0.0472], ["Te", "4i", 0.0887, 0, 0.1617], ["Te", "4i", 0.1653, 0, 0.821], ["Te", "4i", 0.3921, 0, 0.5261]], "relaxed_in": "r²SCAN+rVV10", "starting_structure": "a calculated one from the Alexandria database"}, "ground_state": {"method": "r²SCAN+rVV10", "program": "our DFT code", "energy_above_hull_meV_per_atom": 32, "magnetic_order": "none"}, "notes_on_the_results": {"notes": ["The highest energy at which Ba 5p holds most of the states is −12.96 eV, and the next band begins 1.70 eV above that."]}, "run_times": {"this_property": ["Our DFT code, r²SCAN+rVV10 single point with density of states, 2 runs (14 atoms, 6×6×6 k-mesh, 13×13×13 k-mesh for the density of states): 9.2 to 12 min each on 16 vCPUs (AMD EPYC).", "Of these, the runs added for the analysis of the shells (methods run: r²SCAN+rVV10) used 3.2 vCPU-hours.", "Of these, the runs added for the analysis of the band edges (methods run: r²SCAN+rVV10) used 2.4 vCPU-hours.", "A calculation may also rest on runs that weren't added for it."]}}